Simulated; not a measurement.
{"material": "amorphous ZrO₂", "defect": "Na in place of Zr", "method": "These results are calculated by density functional theory, in the hybrid HSE06 unless a key names another functional. The film is modelled by 6 periodic cells, with no surface, which were chosen from 12 for a low energy and a wide gap. First the learned potential PET-MAD-S 1.6 quenched them from the melt at about 70 K/ps, with springs to keep hot anions from pairing. r²SCAN then aged each by keeping whichever of over 100 local disturbances lowered it, and r²SCAN+rVV10 relaxed it to zero stress. Plain r²SCAN then relaxed its atoms once more. Each site is a random Zr atom of a cell. The film only relaxes about the defect, and isn't melted or annealed with it, so an impurity that was there during growth may be bonded otherwise. Our plane-wave PAW DFT code relaxed each charge at fixed volume and spin, first in r²SCAN (500 eV) from distorted starts and from the neighbouring charges' structures, and then in HSE06 (450 eV) from the best of those, at Γ. Spin–orbit coupling and zero-point motion are left out. Charged cells have Kumagai and Oba's correction, and vertical levels that of Gake et al., both in our own code, with the film's dielectric constants from perturbation theory in r²SCAN, at Γ in one to three of its cells.", "known_error": "In our tests, mostly on vacancies, H and main-group guests in oxides and nitrides, a site's thermodynamic level in HSE06 moved by 0.05 eV in VASP at the same structures (root mean square), by 0.2 in a cell four times as large, and by 0.2 with 60% more starts, which moved a mean of six sites by 0.1. Most hardly moved, and a few by 1 eV or more. Those starts moved HSE06's vertical levels by 0.4 eV, and formation energies in both HSE06 and r²SCAN by 0.2, apart from two sites in Si₃N₄. Where we compared them, HSE06's gaps of such cells lay from about 1.5 eV under measured ones (SiO₂ and AlN) to about 1 over (Nb₂O₅), so whether a level near an edge is in a real film's gap isn't settled.", "check_against_measurements": "In HSE06, eleven vertical levels in amorphous oxides were 0.9 eV from measured absorption, photoemission and detrapping energies (root mean square), which misses our bar of 0.6, though an absorption also has the attraction that these leave out. The error in a change was 1.2 eV, against 2.1 for predicting none. HSE06's thermodynamic levels in two silicate glasses failed against redox potentials in melts: under 80% of pairs were in order, and changes were worse than predicting none. A melt compensates each charge and these cells don't, and the errors follow the defect's charge, by about 1 eV for each unit.", "definitions": "A level is the Fermi level at which two relaxed charges are equal in energy, whatever barrier lies between them. A vertical level keeps the atoms of its first charge, and has no attraction between electron and hole. Each method's edges are its own highest filled and lowest empty levels of the same cell with nothing added. They can be tail states, and they and the film's own traps can lie on the miscoordinated atoms that a fast quench leaves. U is the level at which a charge gains an electron less that at which it loses one. It is given only at sites where every carrier is on or beside the defect, and the spin on the Na changes in both steps with no bond between anions made or broken, so its mean needn't be the difference of the mean levels. A carrier counts as spread if under about half of it lies in a sphere of 15 atoms' volume. So small a cell can't hold a shallow, hydrogen-like state. A state with no unpaired electron is spin-restricted. Each method has its own state of each charge, which is the lowest that it found, except that one with a spread carrier has to be 0.7 eV lower to count, and one with a carrier trapped elsewhere 0.5 eV. Charges that weren't tried can be lower, as the film itself can trap further carriers. A bond is any contact within 0.45 Å of the covalent radii's sum that no third atom bridges at over 80°. Formation energies have the Fermi level at the method's own valence edge, and exchange atoms with bcc Na and ω-Zr. They leave out what the glass itself gained, where undoing the defect shows a gain. If the Na held all the change, its formal valence would be the charge plus 4. An atom's spin or share is that in its Voronoi cell.", "charges_tried": ["−1", "−2", "−3"], "site": "4 of 6", "place_angstrom": [7.26, 0.61, 10.04], "bonds_of_the_Zr_that_was_there_in_r2scan": "O at 1.99, O at 2.03, O at 2.11, O at 2.15, O at 2.17, O at 2.25, O at 2.48 Å", "the_host_cells_atoms_by_number_of_bonds_in_r2scan": {"O": {"2": 1, "3": 39, "4": 31, "5": 1}, "Zr": {"5": 1, "6": 10, "7": 18, "8": 6, "9": 1}}, "structure_before_relaxing_made_from_the_r2scan_host": {"lattice_angstrom": [[11.041, -0.107, 0.122], [-0.105, 10.782, 0.028], [0.122, 0.026, 10.953]], "positions_angstrom": {"O1": [5.51, 8.08, 8.32], "O2": [8.86, 9.59, 6.84], "O3": [7.61, 2.28, 3.08], "O4": [1.16, 2.98, 8.62], "O5": [11.15, 0.5, 3.02], "O6": [10.38, 8.75, 3.16], "O7": [1.52, 3.02, 2.98], "O8": [6.47, 6.99, 5.69], "O9": [3.62, 4.67, 4.07], "O10": [1.68, 5.75, 6.64], "O11": [10.13, 2.62, 3.97], "O12": [0.01, 10.02, 5.31], "O13": [8.97, 2.96, 6.81], "O14": [3.44, 6.19, 1.74], "O15": [5.95, 10.81, 1.0], "O16": [10.96, 1.45, 0.61], "O17": [1.36, 7.7, 2.43], "O18": [6.65, 10.37, 7.87], "O19": [3.98, 9.47, 10.57], "O20": [6.3, 4.5, 7.44], "O21": [0.98, 7.93, 10.6], "O22": [0.72, 5.46, 1.34], "O23": [4.55, 5.43, 10.55], "O24": [4.47, 9.23, 6.11], "O25": [5.47, 8.26, 1.84], "O26": [9.02, 11.32, 9.09], "O27": [6.74, 1.75, 6.03], "O28": [7.2, 5.17, 1.77], "O29": [3.93, 6.95, 5.13], "O30": [5.68, 6.32, 3.46], "O31": [2.52, 0.99, 10.52], "O32": [7.64, -1.32, 10.39], "O33": [5.76, 2.84, 0.75], "O34": [9.82, 8.29, 8.94], "O35": [1.56, 7.88, 5.03], "O36": [2.75, 9.08, 8.3], "O37": [1.91, 10.08, 1.52], "O38": [4.08, 3.5, 6.29], "O39": [7.22, 4.72, 9.86], "O40": [0.88, 5.55, 4.19], "O41": [8.94, 8.22, 0.98], "O42": [7.56, 8.13, 3.37], "O43": [6.88, 9.59, 5.28], "O44": [6.84, 4.45, 4.73], "O45": [9.06, 0.79, 5.12], "O46": [0.67, 7.89, 7.31], "O47": [8.34, 10.53, 2.71], "O48": [5.5, -0.41, 3.36], "O49": [9.83, 6.15, 10.54], "O50": [5.21, 0.97, 9.47], "O51": [3.99, 3.34, 8.91], "O52": [4.86, 1.91, 4.15], "O53": [9.47, 3.35, 9.7], "O54": [9.57, 6.08, 2.7], "O55": [1.84, 5.56, 9.3], "O56": [7.26, 2.23, 8.6], "O57": [9.19, 7.46, 5.36], "O58": [6.47, 7.07, 10.67], "O59": [8.13, 1.59, 0.54], "O60": [2.18, 0.72, 4.27], "O61": [10.13, 5.5, 7.65], "O62": [3.83, 1.21, 1.72], "O63": [4.37, 0.84, 7.04], "O64": [9.39, 4.86, 4.84], "O65": [3.43, 8.74, 3.34], "O66": [2.5, 3.34, 0.59], "O67": [1.54, 2.87, 5.88], "O68": [10.7, 0.94, 7.19], "O69": [9.55, 3.51, 1.63], "O70": [7.68, 6.7, 8.24], "O71": [0.52, 10.59, 9.18], "O72": [4.08, 5.98, 7.49], "Zr73": [10.72, 9.62, 7.65], "Zr74": [2.8, 7.58, 6.77], "Zr75": [7.3, 9.25, 1.59], "Zr76": [3.0, 2.78, 4.47], "Zr77": [8.45, 4.33, 8.25], "Zr78": [0.15, 6.69, 9.0], "Zr79": [5.44, 2.51, 7.7], "Zr80": [8.38, 7.53, 10.12], "Zr81": [1.66, 1.44, 1.62], "Zr82": [7.89, 3.7, 0.48], "Zr83": [10.78, 4.38, 3.03], "Zr84": [10.85, 1.71, 9.5], "Zr85": [5.32, 11.05, 5.41], "Zr86": [4.04, 9.83, 1.67], "Zr87": [5.87, 1.57, 2.38], "Zr88": [5.1, 5.24, 5.52], "Zr89": [5.41, 8.26, 4.19], "Zr90": [10.85, 6.29, 5.84], "Zr91": [1.23, 9.45, 3.61], "Zr92": [1.96, 9.71, 10.28], "Zr93": [7.88, 6.15, 3.91], "Zr94": [2.4, 4.1, 7.58], "Zr95": [9.0, 9.47, 4.52], "Zr96": [2.4, 5.25, 0.23], "Zr97": [5.48, 6.19, 1.32], "Zr98": [2.59, 6.54, 3.58], "Zr99": [8.26, 3.01, 4.91], "Zr100": [0.26, 1.38, 5.06], "Zr101": [9.49, 1.45, 2.2], "Zr102": [7.15, 8.35, 7.05], "Zr103": [4.1, 2.28, 10.67], "Zr104": [10.69, 7.28, 1.55], "Zr105": [8.44, 0.9, 7.16], "Zr106": [4.62, 9.93, 8.41], "Zr107": [5.67, 6.0, 8.92], "Na108": [7.26, 0.61, 10.04]}}, "gap_in_hse06_ev": 4.98, "gap_in_r2scan_ev": 3.82, "levels": [{"charges": "−1/−2", "above_valence_edge_in_hse06_ev": 2.03, "below_conduction_edge_in_hse06_ev": 2.94, "above_valence_edge_in_r2scan_ev": 1.09, "notes_on_hse06": ["Here the spin changes on the atoms beside the Na, and hardly on the Na itself."]}, {"charges": "−2/−3", "above_valence_edge_in_hse06_ev": 1.53, "below_conduction_edge_in_hse06_ev": 3.45, "above_valence_edge_in_r2scan_ev": 0.85, "notes_on_hse06": ["Here the spin changes on the atoms beside the Na, and hardly on the Na itself."]}, {"charges": "−1/−3", "above_valence_edge_in_hse06_ev": 1.78, "below_conduction_edge_in_hse06_ev": 3.2, "above_valence_edge_in_r2scan_ev": 0.97}], "vertical_levels": [{"from_charge": "−2", "to_charge": "−3", "above_valence_edge_in_hse06_ev": 3.47, "below_conduction_edge_in_hse06_ev": 1.51}], "states_in_hse06": [{"charge": "−1", "unpaired_electrons": 0, "carriers": "on or beside the defect", "lowest_of_the_charges_tried_at_fermi_levels": "below 1.78 eV", "formation_energy_in_r2scan_ev": 10.16, "correction_included_in_hse06_ev": 0.28, "bonds_of_the_added_Na": "O at 2.23, O at 2.25, O at 2.27, O at 2.30, O at 2.32, O at 2.63, O at 2.73 Å", "new_bonds_between_anions": ["O32–O58 at 1.43 Å"], "other_minima": [{"uncorrected_energy_over_this_in_hse06_ev": 0.86, "unpaired_electrons": 2, "carriers": "some trapped elsewhere in the film"}], "unpaired_electrons_tried_in_either_method": [0, 2], "starts": {"HSE06": 3, "r²SCAN": 25}, "largest_force_ev_per_angstrom": 0.023, "relaxed_positions_of_atoms_that_moved_over_0.15_angstrom": {"O1": [5.35, 8.12, 8.25], "O3": [7.58, 2.19, 3.27], "O10": [1.58, 5.8, 6.82], "O15": [6.0, 10.67, 1.04], "O18": [6.55, 10.42, 7.7], "O23": [4.64, 5.62, 10.53], "O32": [7.05, -2.08, 10.38], "O39": [7.46, 5.08, 9.91], "O41": [8.93, 8.2, 0.82], "O49": [10.07, 6.07, 10.61], "O50": [5.07, 1.05, 9.32], "O56": [7.26, 2.38, 8.53], "O58": [6.42, 7.38, 10.58], "O59": [7.96, 1.7, 0.83], "O70": [7.56, 6.88, 8.18], "Zr77": [8.4, 4.18, 8.26], "Zr80": [8.47, 7.16, 10.05], "Zr87": [6.0, 1.53, 2.2], "Zr102": [7.01, 8.47, 7.01], "Zr107": [5.62, 6.11, 8.78]}}, {"charge": "−2", "unpaired_electrons": 1, "carriers": "on or beside the defect", "formation_energy_in_r2scan_ev": 11.25, "correction_included_in_hse06_ev": 0.68, "bonds_of_the_added_Na": "O at 2.20, O at 2.26, O at 2.27, O at 2.29, O at 2.29, O at 2.32 Å", "atoms_with_most_spin": [{"atom": "O32", "spin": 0.86, "from_the_added_atom_angstrom": 2.3, "bonds": "Zr at 2.20, Zr at 2.25, Na at 2.26 Å"}, {"atom": "O58", "spin": 0.11, "from_the_added_atom_angstrom": 4.3, "bonds": "Zr at 2.04, Zr at 2.04, Zr at 2.46, Zr at 2.55 Å"}], "other_minima": [{"uncorrected_energy_over_this_in_hse06_ev": 0.66, "unpaired_electrons": 1}], "unpaired_electrons_tried_in_either_method": [1], "starts": {"HSE06": 3, "r²SCAN": 11}, "largest_force_ev_per_angstrom": 0.014, "relaxed_positions_of_atoms_that_moved_over_0.15_angstrom": {"O1": [5.47, 8.22, 8.41], "O3": [7.57, 2.17, 3.28], "O15": [5.93, 10.66, 1.03], "O18": [6.51, 10.51, 7.54], "O23": [4.63, 5.65, 10.52], "O32": [7.67, -1.5, 10.1], "O39": [7.43, 5.06, 9.92], "O41": [9.03, 8.22, 0.84], "O49": [10.05, 6.1, 10.57], "O50": [5.06, 1.07, 9.3], "O56": [7.25, 2.41, 8.52], "O58": [6.62, 7.35, 10.91], "O59": [7.91, 1.71, 0.84], "O63": [4.32, 0.93, 6.87], "O70": [7.59, 6.9, 8.2], "O72": [4.13, 6.12, 7.45], "Zr75": [7.29, 9.13, 1.42], "Zr80": [8.47, 7.27, 10.06], "Zr87": [5.97, 1.52, 2.21], "Zr102": [7.01, 8.5, 7.02], "Zr106": [4.59, 10.08, 8.32], "Zr107": [5.67, 6.16, 8.86]}}, {"charge": "−3", "unpaired_electrons": 0, "lowest_of_the_charges_tried_at_fermi_levels": "above 1.78 eV", "formation_energy_in_r2scan_ev": 12.1, "correction_included_in_hse06_ev": 1.22, "bonds_of_the_added_Na": "O at 2.16, O at 2.18, O at 2.28, O at 2.28, O at 2.29, O at 2.38 Å", "unpaired_electrons_tried_in_either_method": [0], "starts": {"HSE06": 2, "r²SCAN": 8}, "largest_force_ev_per_angstrom": 0.028, "relaxed_positions_of_atoms_that_moved_over_0.15_angstrom": {"O3": [7.57, 2.19, 3.27], "O18": [6.53, 10.45, 7.58], "O23": [4.5, 5.57, 10.52], "O26": [9.15, 11.37, 9.03], "O33": [5.58, 2.97, 0.83], "O50": [5.08, 1.06, 9.34], "O56": [7.27, 2.34, 8.47], "O59": [7.91, 1.74, 0.83]}}]}